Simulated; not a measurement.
{"formula": "ScTiNiSi2", "space_group": "C2/m", "property": "electric field gradients and quadrupole couplings", "method": {"name": "r²SCAN", "program": "our DFT code", "known_error": "In our tests on 74 crystals, 83 quadrupole couplings of various elements lay typically 10% from the measured ones, and within 25% four times in five, though small ones can be far off."}, "notes": ["The gradients are for atoms at rest. Vzz is the tensor's principal value of largest size. A coupling is the size of eQVzz/h, for the isotope's tabulated quadrupole moment Q (Stone, IAEA, INDC(NDS)-0833, 2021). A site's number counts its element's sites in the structure's order.", "The gradient at Ni is less sure than the known error says. In our repeats of gradients over 0.3 × 10²¹ V/m² that passed our other checks, our DFT code's and VASP's sizes differed by over a quarter at 17 of 48 sites of Ni and 12 of 44 of Ir, against 4% of all others."], "caution": "Some of these results are doubtful; see the notes after them.", "structure": {"cell": {"a": 9.378, "b": 3.916, "c": 9.22, "beta": 118.48}, "sites": [["Sc", "4i", 0.0041, 0, 0.1789], ["Ti", "4i", 0.1781, 0, 0.5968], ["Ni", "4i", 0.2815, 0, 0.1486], ["Si", "4i", 0.3498, 0, 0.9295], ["Si", "4i", 0.4725, 0, 0.6138]], "relaxed_in": "r²SCAN", "starting_structure": "a guess, made by putting other elements into a known structure and scaling its cell"}, "values": {"sites": {"Sc": {"Vzz_1e21_V_per_m2": -1.46, "asymmetry": 0.12, "Vzz_axis": "at 64° to its shortest bond (to Si)", "isotope": "45Sc", "quadrupole_coupling_size_MHz": 7.74, "highest_NQR_line_MHz": 1.66}, "Ti": {"Vzz_1e21_V_per_m2": 3.34, "asymmetry": 0.96, "isotope": "49Ti", "quadrupole_coupling_size_MHz": 19.9, "highest_NQR_line_MHz": 3.85}, "Ni": {"Vzz_1e21_V_per_m2": 2.52, "asymmetry": 0.39, "isotope": "61Ni", "quadrupole_coupling_size_MHz": 9.88, "highest_NQR_line_MHz": 5.07}, "Si1": {"Vzz_1e21_V_per_m2": 3.02, "asymmetry": 0.98}, "Si2": {"Vzz_1e21_V_per_m2": 2.02, "asymmetry": 0.03}}}, "ground_state": {"method": "r²SCAN", "program": "our DFT code", "energy_above_hull_meV_per_atom": 30, "magnetic_order": "none"}, "notes_on_the_results": {"notes": ["At Ti, Ni, Si1 and Si2, a coarser mesh of k-points may change the gradient by up to a quarter, or by 0.04 × 10²¹ V/m² where it is small.", "Where the asymmetry is near 1, Vzz's sign and axis say little."]}, "run_times": {"this_property": ["Our DFT code, r²SCAN single point with electric field gradients, 2 runs (10 atoms): 19 s (1,512 k-points) and 42 s (3,267 k-points) on 16 vCPUs (AMD EPYC)."]}}